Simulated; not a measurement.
{"formula": "Gd3ONTe2", "space_group": "Pnma", "property": "a calculation that gave no result", "of": {"calculation": "the electrons' response", "settings": {"functional": "hse06"}}, "method": {"name": "the electrons' response in HSE06, for the crystal as relaxed in r²SCAN", "program": "dft"}, "notes": ["The remaining notes are on the crystal's structure and ground state.", "The gap in r²SCAN is typically 20 to 30% too narrow, by our tests.", "r²SCAN can choose the wrong magnetic order, or give one to a crystal that really has none."], "structure": {"cell": {"a": 13.458, "b": 4.096, "c": 12.21}, "sites": [["Gd", "4c", 0.0223, 0.25, 0.1208], ["Gd", "4c", 0.189, 0.25, 0.8526], ["Gd", "4c", 0.3949, 0.25, 0.1154], ["O", "4c", 0.0404, 0.25, 0.9333], ["N", "4c", 0.3697, 0.25, 0.2894], ["Te", "4c", 0.2722, 0.25, 0.5726], ["Te", "4c", 0.4337, 0.25, 0.848]], "relaxed_in": "r²SCAN", "starting_structure": "a calculated one from the Materials Project"}, "ground_state": {"method": "r²SCAN", "program": "dft", "energy_above_hull_meV_per_atom": 0, "magnetic_order": "antiferromagnetic"}, "notes_on_the_results": {"notes": ["It was stopped before it finished."]}, "run_times": {"this_calculation": ["HSE06 single point (28 atoms, 12 k-points, spin-polarised): 7.0 min on 16 vCPUs (Intel Xeon).", "HSE06 DFPT permittivity and Born charges with their ground state, unfinished (28 atoms, 12 k-points, spin-polarised): 10 h on 32 vCPUs (Intel Xeon).", "Together these used 322 vCPU-hours."]}}